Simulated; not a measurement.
{"formula": "PdCu3", "space_group": "P4/mmm", "property": "Bader charges", "method": {"name": "r²SCAN, with Bader's analysis of the density", "program": "our DFT code", "known_error": "In our tests on over 100 crystals, our DFT code's and VASP's mean charges of an element differed by 0.01 e in the median, and by about 0.3 e at most, in perchlorates, where our DFT code's match a calculation with all the electrons."}, "notes": ["A Bader charge is not an oxidation state: in a salt it's usually smaller, and in an alloy it also counts how the atoms share the space.", "Our own script averages the atoms' charges, and gives any maximum of the density on a bond between two like atoms of a non-metal or metalloid to those atoms.", "Electrons between the atoms, as in an electride, count as an atom's unless the density has a maximum there."], "values": {"mean_charges_e": {"Pd": -0.4, "Cu": 0.13}, "mean_basin_volumes_Å3": {"Pd": 15.6, "Cu": 11.3}}, "structure": {"cell": {"a": 3.687, "c": 25.491}, "sites": [["Pd", "1a", 0, 0, 0], ["Pd", "2g", 0, 0, 0.143], ["Pd", "2h", 0.5, 0.5, 0.2853], ["Pd", "2h", 0.5, 0.5, 0.4283], ["Cu", "1c", 0.5, 0.5, 0], ["Cu", "2e", 0, 0.5, 0.5], ["Cu", "2g", 0, 0, 0.2855], ["Cu", "2g", 0, 0, 0.4286], ["Cu", "2h", 0.5, 0.5, 0.1429], ["Cu", "4i", 0, 0.5, 0.0715], ["Cu", "4i", 0, 0.5, 0.2142], ["Cu", "4i", 0, 0.5, 0.3568]], "relaxed_in": "r²SCAN", "starting_structure": "a calculated one from the Materials Project"}, "ground_state": {"method": "r²SCAN", "program": "our DFT code", "energy_above_hull_meV_per_atom": 0, "magnetic_order": "none"}, "notes_on_the_results": {"notes": ["The remaining notes are on the crystal's structure and ground state.", "The crystal's relaxation began in space group P4mm with 28 atoms in the primitive cell, and ended within 0.03 Å of the higher symmetry of space group P4/mmm."]}, "run_times": {"this_property": ["Our DFT code, r²SCAN single point with Bader charges (28 atoms, 256 k-points): 43 s on 16 vCPUs (AMD EPYC)."]}}